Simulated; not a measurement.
{"formula": "YbAgGe", "space_group": "P-62m", "property": "the elastic constants, and the bulk, shear and Young's moduli", "method": {"name": "small strains, starting from the crystal as relaxed in optB88-vdW", "program": "VASP 6.6.1", "run_in": "optB88-vdW", "as_run": ["VASP strained the relaxed crystal, in optB88-vdW."], "in_general": "The cell is strained slightly along each independent direction, its atoms are relaxed, and the elastic constants are read from the stresses, in the ground state's own method and magnetic order. The moduli are Hill's means for a dense polycrystal at 0 K. They say how a perfect crystal gives at first, and nothing of when it yields or breaks. Our DFT code, VASP or ABINIT gives the forces and stresses, and our own scripts fit the constants to them. Outside our DFT code they also relax the atoms, and they correct VASP's stress for its cutoff."}, "notes": ["VASP strained the relaxed crystal, in optB88-vdW."], "structure": {"cell": {"a": 7.161, "c": 4.236}, "sites": [["Yb", "3f", 0.4199, 0, 0], ["Ag", "3g", 0.7519, 0, 0.5], ["Ge", "1a", 0, 0, 0], ["Ge", "2d", "1/3", "2/3", 0.5]], "relaxed_in": "optB88-vdW", "starting_structure": "a measured one from the Crystallography Open Database"}, "values": {"bulk_modulus_in_GPa": 71, "shear_modulus_in_GPa": 30, "Young's_modulus_in_GPa": 80}, "notes_on_the_results": {"notes": ["Elastic constants in GPa (atoms relaxed under strains of about 2%, x along a and y in the plane of a and b): C₁₁ = 102, C₁₂ = 46.6, C₁₃ = 61.5, C₃₃ = 94.4, C₄₄ = 47.5.", "A polycrystal, by Hill's mean: bulk modulus 70.7 GPa, shear modulus 30.4 GPa, Young's modulus 79.7 GPa, Poisson's ratio 0.31."]}, "run_times": {"this_calculation": ["The learned potential PET-OMat, finite-difference Hessian to precondition DFT's relaxation, 4 runs (9 atoms): 10 to 11 s each on 4 vCPUs (AMD EPYC), summing to 43 s.", "VASP, optB88-vdW relaxation in a fixed cell for the elastic constants, 4 runs (9 atoms, 896 k-points): from 16 min to 1.8 h (both of those: 3 steps) on 16 vCPUs, summing to 4.3 h.", "Together these used 69 vCPU-hours."]}}